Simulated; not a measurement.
{"formula": "CaPdP2O7", "space_group": "Imma", "property": "surface energy and band edges", "of": {"face": "(0 0 1)", "termination": "half a plane of Pd, with 2 O at 0.34 Å beneath it as cut"}, "method": {"name": "r²SCAN on a slab", "program": "dft", "known_error": "In our r²SCAN tests on ten faces, ionisation energies were 0.8 eV too low on average and up to 1.7 (MgO and ZnO), and seven faces' affinities 0.4 eV off on average and up to 1.2; the surface energy is untested."}, "notes": ["The band edges given are the crystal's own.", "The surface stress is rough: in our test on one face of a metal, it went from 0.8 to 1.9 N/m with the mesh and the thickness.", "The cut leaves half of one plane on each side, and a face that ends in a whole plane can have very different values.", "The cut breaks 5.3 Ca–O (2.28 Å) and 5.3 Pd–O (2.03 Å) bonds per nm², for the two new faces together.", "The slab is bare and stoichiometric. A learned potential (PET-OMat) chose its cut and starting positions, from which r²SCAN relaxed it, with its middle held. A reconstruction may have been missed."], "caution": "Some of these results are doubtful; see the notes after them.", "structure": {"cell": {"a": 5.873, "b": 12.963, "c": 7.26}, "sites": [["Ca", "4a", 0, 0, 0], ["Pd", "4c", 0.25, 0.25, 0.25], ["P", "8h", 0, 0.1398, 0.5616], ["O", "4e", 0, 0.25, 0.6632], ["O", "8h", 0, 0.0574, 0.7031], ["O", "16j", 0.2192, 0.1374, 0.4434]], "relaxed_in": "r²SCAN", "starting_structure": "a calculated one from the Materials Cloud three-dimensional crystals database, as copied in the data set Massive Atomic Diversity", "slab": {"atoms": 110, "thickness_A": 18.1, "surface_cell": {"a": 5.87, "b": 12.96, "gamma": 90.0}}}, "values": {"surface_energy_J_per_m2": 0.66, "ionisation_energy_eV": 6.19, "electron_affinity_eV": 5.42, "work_function_eV": 6.17, "gap_at_face_eV": 0.0, "tensile_surface_stress_averaged_over_directions_N_per_m": 2.3, "outer_atoms_move_out_from_slab_middle_A": {"Pd": -1.43}}, "ground_state": {"method": "r²SCAN", "program": "dft", "energy_above_hull_meV_per_atom": 0, "magnetic_order": "none"}, "notes_on_the_results": {"notes": ["Relaxing moves Pd atoms by up to 2.0 Å, so the values are of a face that has rearranged, and may no longer end as it was cut.", "The face has states of its own at the Fermi level. Moments or a larger reconstruction could open a gap and lower the energy.", "A calculation of the band edges in HSE06 failed.", "The remaining notes are on the crystal's structure and ground state.", "In our tests on compounds of Rh, Ir, Pd, Pt or Au with oxygen or a halogen, so narrow a gap in r²SCAN was typically 45 to 65% narrower than HSE06's, which may itself be too wide."]}, "run_times": {"this_property": ["The learned potential PET-OMat, first guess at the structure, which DFT may not use (22 atoms): 9 s on 4 vCPUs (Intel Xeon).", "The learned potential PET-OMat, screening and relaxations of candidate slabs, 3 runs (at most 128 atoms): from 3.1 min (1 face) to 8.4 min (12 faces) on 16 vCPUs (Intel Xeon), summing to 16 min.", "r²SCAN relaxation in a fixed cell, 6 runs (cell with vacuum): from 63 s (44 atoms, 16 k-points, 9 steps) to 3.8 min (110 atoms, 21 k-points, 7 steps) on 16 vCPUs (AMD EPYC), summing to 11 min.", "r²SCAN single point, 10 runs: from 34 s (44 atoms, 20 k-points, cell with vacuum) to 4.3 min (110 atoms, 50 k-points, cell with vacuum) on 16 vCPUs (AMD EPYC), summing to 18 min.", "r²SCAN single point, 2 runs (22 atoms): 31 s (150 k-points) and 35 s (120 k-points) on 4 vCPUs (AMD EPYC).", "r²SCAN single point with band energies (110 atoms, 50 k-points, bands at 18 k-points, cell with vacuum): 7.0 min on 16 vCPUs (AMD EPYC).", "r²SCAN single point with band energies (22 atoms, 75 k-points, bands at 1 k-point): 14 s on 4 vCPUs (AMD EPYC).", "HSE06 single point with band energies (22 atoms, 75 k-points, bands at 2 k-points): 42 s on 16 vCPUs (AMD EPYC).", "HSE06 single point, unfinished (66 atoms, 8 k-points, cell with vacuum): 6.3 h on 16 vCPUs (AMD EPYC).", "Together these used 114 vCPU-hours.", "These runs were for 4 cuts of its faces together."]}}